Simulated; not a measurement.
{"formula": "UPu4S10", "space_group": "I4/m", "property": "pair of antisites", "of": {"defect": "Pu and U on each other's sites", "charge": 0}, "method": {"name": "r²SCAN supercell, relaxed in a fixed cell", "program": "dft", "known_error": "It wasn't checked against measurement; in our tests larger cells changed it by up to 0.52 eV, and may change it by more where the two atoms aren't neighbours or leave their sites."}, "notes": ["The values leave out spin–orbit coupling.", "The remaining notes are on the crystal's structure and ground state.", "A partly filled 5f shell has several states in r²SCAN, and a calculation can end in one that is up to 0.1 eV per atom above the lowest, with another gap and another ranking of the magnetic orders.", "The ground state's moments on uranium and plutonium are the spins alone, without the orbital moments that spin–orbit coupling brings. The real moments on uranium and plutonium, and their order, may be quite different, or they may vanish.", "r²SCAN puts the filled 5f levels of uranium and plutonium too high and the empty ones too low, which can close a gap, and then makes its magnetic order unreliable.", "r²SCAN can give a metal moments that are too large, or that the real one lacks, and can choose the wrong order."], "caution": "The crystal's structure or ground state is in some doubt; see the notes after the results.", "values": {"energy_to_exchange_two_nearby_atoms_eV": null}, "structure": {"cell": {"a": 10.283, "c": 6.428}, "sites": [["U", "2a", 0, 0, 0], ["Pu", "8h", 0.1994, 0.3993, 0], ["S", "4d", 0, 0.5, 0.25], ["S", "16i", 0.0982, 0.1979, 0.2491]], "relaxed_in": "r²SCAN", "starting_structure": "a calculated one from the Alexandria database"}, "ground_state": {"method": "r²SCAN", "program": "dft", "energy_above_hull_meV_per_atom": 18, "magnetic_order": "ferromagnetic", "kind_of_order_is_decided_in_this_method": false}, "notes_on_the_results": {"notes": ["Its energy isn't settled. The relaxation of its likeliest form didn't finish, and that may lie lower than the rest. Its run on the final, finer k-points didn't finish, which leaves only its energy on the relaxation's. The crystal itself has a lower form, into which the defect lets it relax. With both atoms back on their own sites, the supercell of 60 atoms relaxes to 4 meV per atom under the crystal, or 0.26 eV in all. There Pu has moved furthest, by 0.02 Å, and to within 0.1 Å the space group is I4/m. In a metal, so small a gain may come from the sampling of k-points. In a supercell of 60 atoms that repeats every 12.1 Å, the calculation gave −0.01 eV for the exchange of Pu–U (4.59 Å). The swap is set against the supercell relaxed without it, which lies 0.26 eV under the undistorted crystal. A lone swap's energy in this crystal may be very different, so nothing here counts as a value. A learned potential (PET-OMat) gave DFT its first guess.", "The remaining notes are on the crystal's structure and ground state.", "The magnetic order is undecided, since a further order might lie lower by a rougher run, and the search that included it couldn't be completed.", "Spin–orbit coupling takes the ground state's density of states at the Fermi level from 0.60 to 0.88 per eV per atom. So large a change may come from a sharp peak, and is then unreliable."]}, "run_times": {"this_property": ["The learned potential PET-OMat, relaxations of a supercell with an antisite pair (60 atoms, 2 defect positions): 34 s on 16 vCPUs (AMD EPYC).", "r²SCAN relaxation in a fixed cell, with its SCF unconverged, 4 runs (60 atoms, 3×3×3 k-mesh, spin-polarised): 30 to 84 min each on 16 vCPUs (Intel Xeon), summing to 3.1 h.", "r²SCAN relaxation in a fixed cell, out of memory (60 atoms, 3×3×3 k-mesh, spin-polarised): 2 s on 32 vCPUs (Intel Xeon).", "r²SCAN relaxation in a fixed cell, 2 runs (60 atoms, 3×3×3 k-mesh, spin-polarised): 2.9 h (5 steps) and 3.6 h (6 steps) on 32 vCPUs (Intel Xeon).", "r²SCAN single point, with its SCF unconverged, 5 runs (60 atoms, spin-polarised): from 26 min (3×3×3 k-mesh) to 4.2 h (96 k-points) on 16 vCPUs, summing to 8.2 h.", "r²SCAN single point, 3 runs (60 atoms, 3×3×3 k-mesh, spin-polarised): 66 min to 1.8 h each on 32 vCPUs (Intel Xeon), summing to 4.0 h.", "r²SCAN single point, 2 runs (15 atoms, spin-polarised): 56 s (108 k-points) and 2.5 min (384 k-points) on 16 vCPUs (Intel Xeon).", "r²SCAN single point, out of memory (60 atoms, 96 k-points, spin-polarised): 4 s on 32 vCPUs (Intel Xeon).", "Together these used 520 vCPU-hours.", "Its runs, timed or not, include those on the perfect crystal."]}}